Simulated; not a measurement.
{"material": "amorphous SiO₂/largely crystalline HfO₂ with an oxide layer of Pa, at 3.6×10¹⁴ cations/cm²", "family": "thinner and thicker dipole layers between amorphous silica and largely crystalline hafnia", "design": {"dopant": "Pa", "codopant": null, "share": 50, "cations": 4}, "added_cations_1e14_per_cm2": {"Pa": 3.63}, "method": "Learned potentials made this structure. NEP89 quenched the two films, and PET-MAD relaxed them, and then, with every mass set to 25 u, melted the middle of the stack at 5000 K, held it at 3200 K for 4.5 ps, cooled it to 1400 K in 9 ps and then to 100 K, and relaxed it. r²SCAN at 500 eV (PAW, Γ point, dipole correction) then relaxed it for up to 12 steps, towards 0.12 eV/Å. Atoms tagged 0 stayed where the potentials put them, and those tagged 2 moved as one body. The undoped stacks' and crystalline oxides' values were calculated beforehand in the DFT code, with the same PAW files. A threshold shift is the vacuum step of a blank, which is the same stack with a layer of HfO₂, less this stack's. The blank's layer has as many cations as this one. What HSE06 adds to the blank is taken from a blank with eight. No cell was tested for whether bonds still join the silica to the hafnia.", "check_against_measurements": "At this dose the method failed its check. With La, Al and Y, mean shifts from the blank were 0.165 V off, where predicting no shift gives 0.166, though the three came out in the measured order. From the stack with no layer, which wasn't the check's zero, they were 0.05 V off. The measured values were interpolated or scaled from other doses, and the other elements and quantities are unchecked at this one. No measured shift was compared for Pa.", "limits": "There is no silicon channel, gate metal or fixed charge, and the layer was put at the interface by hand. The potentials have no explicit long-range electrostatics. PET-MAD's energies favour large dipoles more than r²SCAN's do, so it probably exaggerates differences between layers. The slab's free faces can set its gap. The melt's height is fixed by an assumed volume for each oxide, which the added thickness mostly repeats.", "note": "This is one small glass. Its step scatters from glass to glass by 0.6 to 1.2 V, depending on the layer, so only the mean of many is a prediction. A state's shares are as the DFT code divides it among the atoms, and another division would give other shares.", "zero_of_the_shifts": "The blank only adds HfO₂ to HfO₂, which should shift nothing, yet its vacuum step lies 0.21 ± 0.05 V from that of the stack with no layer, for an unknown cause. So the zero of these shifts is unsure by about that much, and those from the blank were mostly more negative than the measured ones.", "threshold_shift_of_all_cells_V": {"mean": -0.233, "standard_error": 0.067, "cells": 126, "mean_from_the_stack_with_no_layer": -0.027}, "r2SCAN": {"vacuum_step_hafnia_less_silica_eV": -0.678, "slab_gap_eV": 1.871, "highest_filled_state_shares": {"Si": 0.0, "O": 0.95, "Hf": 0.05, "Pa": 0.0}, "lowest_empty_state_shares": {"Si": 0.0, "O": 0.11, "Hf": 0.01, "Pa": 0.88}, "threshold_shift_V": -1.49, "largest_force_left_eV_per_angstrom": 0.104, "dopants": {"Pa": {"effective_coordination_number": 5.19, "oxygen_bond_angstrom": 2.184, "share_of_its_oxygens_on_Si": 0.25, "share_of_its_oxygens_on_Hf": 0.8}}, "Si_O_Si_bridges": 43, "oxygens_on_one_Si": 10, "O_O_bonds": 0}, "structure_from_the_learned_potentials": {"cell_angstrom": [10.5, 10.5, 29.0], "elements": "Si Si O O Si O Si O Si Si O O O O O O Si O O Si O O Si O O O O O Si O O O O Si O O Si Si O O Si O Si Si O O Si Si O O O O O O Si O O O O O O O Si O O Si O Si Si O O Si O O O O O O Hf O Hf O O O Hf O O O O O O O Hf O O Hf O O O Hf O Hf Hf Hf Hf O Hf O Hf Hf O Hf O O O O O Hf O O Hf Hf O O Hf Hf O O O O O O O O O Hf Hf O O O Hf O Hf Hf O O Pa O O O O Pa O O O Pa O Pa", "tags": "01010000111000011101111001001111111001100001110001010110001110011110111022211112211121111122122211112122122121122121211221212111121112221121111211111111111111", "positions_angstrom": [[4.026, 0.804, 6.421], [9.243, 3.86, 11.081], [7.85, 9.579, 5.575], [8.136, 6.78, 9.924], [6.425, 9.243, 6.332], [7.815, 1.216, 8.788], [9.622, 6.257, 6.25], [5.628, 2.714, 9.068], [4.957, 7.191, 11.434], [3.059, 2.354, 11.145], [1.338, 5.761, 12.151], [0.784, 2.546, 5.73], [5.471, 4.987, 5.781], [0.204, 5.222, 5.549], [9.85, 6.064, 7.868], [5.745, 7.588, 10.068], [7.02, 2.216, 9.798], [1.748, 9.835, 9.648], [6.724, 6.075, 7.842], [6.642, 6.396, 9.4], [3.695, 3.745, 10.573], [4.218, 1.45, 11.828], [1.883, 5.565, 13.65], [9.876, 7.841, 5.903], [8.093, 5.905, 5.74], [4.741, 8.494, 12.359], [2.8, 4.302, 5.669], [1.184, 4.244, 7.742], [8.63, 8.129, 10.736], [6.706, 1.533, 11.225], [1.457, 6.336, 9.526], [2.346, 1.794, 9.792], [3.423, 1.437, 14.726], [4.756, 4.041, 9.371], [5.828, 5.104, 9.953], [3.598, 0.368, 7.954], [8.024, 10.09, 8.698], [2.003, 6.718, 11.011], [8.306, 7.88, 12.273], [4.524, 2.376, 6.265], [1.084, 0.961, 6.033], [5.212, 10.276, 5.948], [9.383, 9.387, 6.144], [0.47, 1.644, 12.586], [8.715, 4.888, 12.234], [6.103, 0.007, 13.243], [1.238, 4.073, 6.13], [2.177, 0.593, 8.743], [4.113, 4.438, 7.922], [4.448, 9.196, 14.866], [6.049, 7.687, 5.934], [3.589, 6.482, 11.005], [2.629, 0.649, 5.552], [7.952, 9.487, 10.175], [5.714, 1.404, 12.498], [6.734, 9.429, 7.934], [9.28, 9.691, 7.75], [1.032, 0.646, 7.621], [8.009, 3.447, 10.106], [1.881, 2.44, 12.273], [1.856, 8.226, 11.603], [10.432, 10.447, 5.451], [4.257, 4.004, 6.364], [9.829, 2.518, 11.822], [10.321, 4.455, 10.012], [0.931, 9.375, 10.955], [0.559, 0.127, 11.933], [0.467, 5.274, 8.762], [5.53, 9.07, 13.671], [10.179, 8.464, 10.481], [2.446, 1.186, 16.938], [6.55, 6.152, 6.247], [5.493, 9.802, 22.737], [7.959, 8.382, 21.394], [2.943, 9.925, 22.85], [9.412, 8.548, 18.365], [7.306, 2.65, 19.808], [0.056, 1.129, 20.749], [9.439, 1.378, 16.011], [10.466, 9.953, 22.893], [9.795, 1.378, 22.54], [6.395, 4.003, 17.621], [0.27, 8.278, 20.875], [9.59, 3.285, 19.05], [9.562, 4.716, 22.407], [5.939, 2.533, 13.628], [1.739, 10.12, 19.233], [0.293, 3.218, 16.522], [2.422, 4.509, 17.297], [0.289, 4.78, 20.74], [3.054, 6.583, 22.778], [7.983, 4.53, 21.223], [2.942, 1.261, 18.849], [0.558, 3.042, 22.687], [8.428, 6.408, 22.868], [6.714, 9.987, 21.167], [8.733, 6.425, 14.946], [8.649, 10.097, 15.572], [5.446, 4.956, 20.799], [4.361, 4.749, 17.994], [5.522, 1.326, 20.931], [4.05, 0.084, 16.202], [4.198, 8.265, 22.288], [1.888, 3.038, 21.161], [6.302, 3.098, 15.481], [2.711, 8.292, 20.874], [1.599, 9.988, 21.244], [3.098, 4.459, 13.799], [4.25, 1.078, 22.541], [6.108, 1.622, 18.511], [1.194, 6.442, 18.958], [9.62, 8.057, 22.445], [0.368, 6.468, 22.749], [5.346, 8.496, 20.436], [2.788, 4.83, 20.933], [7.356, 0.101, 19.286], [5.775, 1.769, 23.549], [7.865, 4.458, 18.965], [6.499, 8.474, 17.342], [8.645, 2.988, 23.249], [6.924, 6.357, 21.35], [0.666, 4.483, 18.454], [8.034, 0.898, 21.819], [10.233, 0.662, 17.681], [4.317, 4.966, 22.442], [9.542, 4.695, 15.606], [6.474, 5.085, 14.695], [7.955, 1.791, 17.392], [4.87, 6.449, 16.722], [3.474, 3.042, 22.611], [3.172, 8.757, 17.307], [4.345, 2.763, 18.759], [2.638, 6.827, 14.345], [5.546, 6.794, 22.724], [2.728, 1.174, 21.019], [1.681, 6.492, 21.18], [7.664, 6.281, 13.222], [5.584, 1.398, 16.406], [6.006, 4.321, 23.228], [1.672, 2.826, 19.187], [9.061, 1.332, 19.147], [6.512, 7.902, 14.286], [4.795, 8.098, 18.407], [6.835, 2.835, 22.309], [0.735, 4.878, 14.554], [5.73, 6.153, 12.447], [4.644, 6.122, 14.724], [9.38, 5.298, 17.512], [7.362, 6.315, 19.371], [4.593, 0.084, 18.368], [4.433, 3.932, 15.924], [2.342, 2.965, 15.424], [8.388, 3.133, 15.215], [0.281, 1.636, 14.219], [0.104, 8.028, 16.22], [0.984, 8.413, 18.016], [4.027, 6.414, 19.021], [8.391, 8.261, 16.523]]}, "structure_after_r2SCAN": {"cell_angstrom": [10.5, 10.5, 29.0], "elements": "Si Si O O Si O Si O Si Si O O O O O O Si O O Si O O Si O O O O O Si O O O O Si O O Si Si O O Si O Si Si O O Si Si O O O O O O Si O O O O O O O Si O O Si O Si Si O O Si O O O O O O Hf O Hf O O O Hf O O O O O O O Hf O O Hf O O O Hf O Hf Hf Hf Hf O Hf O Hf Hf O Hf O O O O O Hf O O Hf Hf O O Hf Hf O O O O O O O O O Hf Hf O O O Hf O Hf Hf O O Pa O O O O Pa O O O Pa O Pa", "tags": "01010000111000011101111001001111111001100001110001010110001110011110111022211112211121111122122211112122122121122121211221212111121112221121111211111111111111", "positions_angstrom": [[4.026, 0.804, 6.421], [9.251, 3.83, 11.042], [7.85, 9.579, 5.575], [8.126, 6.758, 9.945], [6.425, 9.243, 6.332], [7.815, 1.216, 8.788], [9.622, 6.257, 6.25], [5.628, 2.714, 9.068], [4.942, 7.162, 11.346], [3.058, 2.335, 11.099], [1.305, 5.743, 12.04], [0.784, 2.546, 5.73], [5.471, 4.987, 5.781], [0.204, 5.222, 5.549], [9.85, 6.064, 7.868], [5.73, 7.586, 9.994], [7.018, 2.213, 9.781], [1.806, 9.808, 9.627], [6.724, 6.075, 7.842], [6.646, 6.383, 9.389], [3.695, 3.733, 10.565], [4.207, 1.37, 11.701], [1.88, 5.515, 13.516], [9.876, 7.841, 5.903], [8.093, 5.905, 5.74], [4.731, 8.461, 12.261], [2.8, 4.302, 5.669], [1.184, 4.244, 7.742], [8.665, 8.115, 10.716], [6.719, 1.479, 11.177], [1.465, 6.355, 9.46], [2.291, 1.817, 9.764], [3.409, 1.378, 14.524], [4.757, 4.036, 9.365], [5.823, 5.1, 9.947], [3.598, 0.368, 7.954], [8.024, 10.09, 8.698], [2.001, 6.717, 10.943], [8.38, 7.872, 12.26], [4.524, 2.376, 6.265], [1.084, 0.961, 6.033], [5.212, 10.276, 5.948], [9.383, 9.387, 6.144], [0.478, 1.602, 12.496], [8.748, 4.836, 12.217], [6.073, -0.054, 13.16], [1.238, 4.073, 6.13], [2.177, 0.593, 8.743], [4.113, 4.438, 7.922], [4.406, 9.086, 14.738], [6.049, 7.687, 5.934], [3.579, 6.448, 10.926], [2.629, 0.649, 5.552], [7.978, 9.473, 10.171], [5.688, 1.339, 12.408], [6.734, 9.429, 7.934], [9.28, 9.691, 7.75], [1.032, 0.646, 7.621], [8.001, 3.45, 10.087], [1.891, 2.411, 12.242], [1.871, 8.207, 11.577], [10.432, 10.447, 5.451], [4.257, 4.004, 6.364], [9.837, 2.473, 11.744], [10.331, 4.45, 10.001], [0.95, 9.339, 10.9], [0.552, 0.096, 11.852], [0.467, 5.274, 8.762], [5.516, 9.002, 13.577], [10.211, 8.423, 10.406], [2.391, 1.144, 16.697], [6.55, 6.152, 6.247], [5.478, 9.681, 22.479], [7.943, 8.262, 21.137], [2.928, 9.805, 22.592], [9.315, 8.38, 18.105], [7.278, 2.534, 19.589], [0.038, 1.021, 20.498], [9.408, 1.29, 15.835], [10.451, 9.832, 22.635], [9.779, 1.258, 22.282], [6.332, 3.911, 17.422], [0.25, 8.159, 20.6], [9.563, 3.166, 18.85], [9.546, 4.596, 22.15], [5.888, 2.485, 13.512], [1.685, 10.018, 18.989], [0.27, 3.133, 16.337], [2.418, 4.366, 17.1], [0.278, 4.667, 20.481], [3.039, 6.462, 22.52], [7.967, 4.41, 20.966], [2.874, 1.152, 18.611], [0.543, 2.921, 22.429], [8.412, 6.288, 22.61], [6.699, 9.866, 20.909], [8.736, 6.351, 14.826], [8.546, 10.082, 15.345], [5.427, 4.804, 20.523], [4.335, 4.655, 17.858], [5.507, 1.206, 20.674], [4.009, 0.024, 15.994], [4.182, 8.144, 22.031], [1.872, 2.917, 20.903], [6.32, 3.019, 15.359], [2.695, 8.171, 20.616], [1.584, 9.868, 20.986], [3.102, 4.421, 13.618], [4.234, 0.958, 22.283], [6.058, 1.505, 18.325], [1.144, 6.344, 18.692], [9.604, 7.937, 22.187], [0.352, 6.348, 22.491], [5.32, 8.394, 20.178], [2.773, 4.709, 20.676], [7.324, -0.006, 19.033], [5.76, 1.648, 23.291], [7.837, 4.345, 18.739], [6.423, 8.453, 17.088], [8.63, 2.868, 22.991], [6.908, 6.236, 21.093], [0.623, 4.367, 18.237], [8.018, 0.778, 21.562], [10.172, 0.519, 17.49], [4.302, 4.845, 22.185], [9.526, 4.586, 15.407], [6.5, 5.015, 14.57], [7.914, 1.76, 17.176], [4.842, 6.37, 16.574], [3.458, 2.922, 22.354], [3.054, 8.659, 17.117], [4.295, 2.642, 18.556], [2.66, 6.755, 14.211], [5.531, 6.674, 22.467], [2.712, 1.053, 20.762], [1.666, 6.372, 20.922], [7.674, 6.246, 13.126], [5.549, 1.307, 16.217], [5.99, 4.201, 22.971], [1.624, 2.706, 18.948], [9.017, 1.239, 18.953], [6.522, 7.855, 14.195], [4.721, 7.991, 18.155], [6.82, 2.715, 22.052], [0.758, 4.786, 14.412], [5.722, 6.135, 12.365], [4.642, 5.96, 14.587], [9.329, 5.155, 17.305], [7.331, 6.204, 19.118], [4.521, -0.026, 18.134], [4.418, 3.89, 15.701], [2.311, 2.888, 15.232], [8.378, 3.037, 14.991], [0.313, 1.581, 14.124], [0.028, 8.076, 15.995], [0.9, 8.328, 17.811], [3.968, 6.326, 18.845], [8.302, 8.221, 16.274]]}, "run_times": ["melt and quench of 2 cells with the learned potential PET-MAD, 64 runs (158 atoms): 2,570 to 5,644 s each on 4 vCPUs (AMD EPYC, Intel Xeon).", "r²SCAN relaxation, 128 runs (158 atoms): 248 to 4,506 s each on 16 vCPUs (AMD EPYC, Intel Xeon).", "HSE06 single point, 4 runs (158 atoms): 393 to 903 s each on 16 vCPUs (AMD EPYC, Intel Xeon)."]}